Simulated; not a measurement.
{"material": "amorphous Hf₀.₇Si₀.₃O₂ on 4H-SiC", "family": "amorphous insulators on GaN and silicon carbide", "design": {"channel": "4H-SiC", "host": "Hf", "guest": "Si", "share": 0.3, "nitrogen": 0}, "what": "one cell of amorphous Hf₀.₇Si₀.₃O₂", "formula": "Hf24O68Si10", "method": "Quenched from the melt with the learned potential PET-MAD, which also gave the vibrations, and relaxed with its cell in r²SCAN (our DFT code). The gap with vibrations is from one snapshot, so its difference from the gap at rest is noisy. A gap is at Γ. It passes over one filled level for every 20 anions, and up to as many empty ones that are spread over fewer than ten atoms. The optical permittivity is from r²SCAN in VASP.", "check_against_measurements": {"summary": "Barriers for holes were compared with 18 photoemission values from three groups, mostly of simple oxides on GaN. A change of insulator within one group's values was 0.63 eV off, against 1.03 eV for predicting no change, but among the metal oxides alone it was hardly better than predicting no change. Barriers for electrons failed the same check (1.6 eV off, no better than no change), and oxynitrides, the interface's own dipole and the other properties are unchecked.", "properties": {"barrier for holes": {"bar": "missed, with an error in a change of 0.63 eV, where 0.5 was allowed and predicting no change gives 1.03", "least_change_taken_as_resolved": "0.65 eV"}}, "failed": {"barrier for electrons": "an error in a change of 1.63 eV, against a bar of 0.50 and 1.60 for predicting no change"}}, "known_limit": "Against 12 measured cases on GaN and SiC, ten of this method's conduction edges were within about 0.8 eV, as often high as low. MgO's was about 3 eV too low, and that of an oxide of Al and Ti 1.5 eV too high. So a change in the barrier for electrons between insulators was no better than predicting none.", "caveats": ["By our own rule, a cell is partly crystallised if its cations' strongest Bragg peak is over half a perfect crystal's. Glassy ones have 0.15 to 0.4 of it, and some lie between.", "The hybrid's gaps of these glasses can miss those of real films by about 2 eV either way. Silica's is 9.9 eV against a measured 8.9 (Afanas'ev and Stesmans, 2000), and MgO's barriers on GaN are 2.3 eV for holes and 0.1 for electrons, against a measured 1.2 and 2.8 (Supardan and colleagues, 2019)."], "quench_ps": 13.8, "partly_crystallised": false, "density_g_cm3": 6.48, "optical_permittivity_zz": 3.306, "gap_ev": {"r2scan": 4.589, "hse06": 5.678, "dielectric_dependent_pbe0": 6.931, "dielectric_dependent_pbe0_with_vibrations": 7.068}, "cations": {"Hf": {"anions_around": 5.875, "median_bond_angstrom": 2.089}, "Si": {"anions_around": 4.0, "median_bond_angstrom": 1.632}}, "largest_force_left_ev_angstrom": 0.021, "structure_from_learned_potential": {"lattice_angstrom": [[11.358, 0.0, 0.0], [0.0, 11.358, 0.0], [0.0, 0.0, 11.358]], "sites_fractional": [["Hf", 0.9472, 0.199, 0.0738], ["Hf", 0.7168, 0.4279, 0.0526], ["O", 0.1261, 0.5514, 0.339], ["O", 0.5659, 0.3273, 0.0551], ["Si", 0.0532, 0.0255, 0.5865], ["O", 0.8775, 0.4171, 0.7112], ["O", 0.4227, 0.8338, 0.5151], ["Hf", 0.114, 0.9832, 0.1428], ["O", 0.8852, 0.6718, 0.7443], ["O", 0.6164, 0.9142, 0.6839], ["Hf", 0.9982, 0.1522, 0.3736], ["O", 0.7231, 0.7421, 0.0722], ["O", 0.6085, 0.0623, 0.9104], ["Si", 0.6035, 0.6946, 0.1367], ["Si", 0.2657, 0.3644, 0.631], ["Hf", 0.487, 0.6854, 0.4053], ["O", 0.6782, 0.3426, 0.5402], ["O", 0.0478, 0.8229, 0.1879], ["O", 0.2517, 0.6554, 0.1648], ["O", 0.3299, 0.4512, 0.2361], ["Hf", 0.5692, 0.0778, 0.7012], ["O", 0.1451, 0.1733, 0.0884], ["O", 0.1842, 0.7869, 0.443], ["O", 0.2358, 0.673, 0.6706], ["O", 0.1633, 0.4436, 0.5717], ["O", 0.1405, 0.2562, 0.328], ["O", 0.7983, 0.5527, 0.9418], ["O", 0.3014, 0.2206, 0.6051], ["Hf", 0.2011, 0.2091, 0.9153], ["O", 0.922, 0.2897, 0.2636], ["Si", 0.254, 0.5672, 0.274], ["Hf", 0.0072, 0.888, 0.8627], ["O", 0.3975, 0.0178, 0.701], ["Hf", 0.5145, 0.1616, 0.0279], ["Si", 0.7537, 0.0555, 0.8821], ["O", 0.1501, 0.7868, 0.8588], ["O", 0.5447, 0.1224, 0.5399], ["O", 0.3939, 0.242, 0.188], ["O", 0.0191, 0.2637, 0.9142], ["Si", 0.2143, 0.465, 0.8856], ["Hf", 0.1786, 0.6176, 0.5185], ["O", 0.3852, 0.8203, 0.2953], ["O", 0.3813, 0.0727, 0.3609], ["O", 0.9828, 0.9676, 0.4731], ["Hf", 0.347, 0.796, 0.1298], ["O", 0.0778, 0.5019, 0.8776], ["O", 0.7467, 0.1342, 0.7573], ["O", 0.8842, 0.3672, 0.0625], ["O", 0.9686, 0.0748, 0.2078], ["O", 0.5986, 0.7243, 0.2756], ["Hf", 0.9835, 0.4582, 0.2669], ["O", 0.8925, 0.4503, 0.4364], ["Hf", 0.5155, 0.4095, 0.2343], ["Hf", 0.9272, 0.4194, 0.8871], ["O", 0.5448, 0.2593, 0.7206], ["O", 0.1918, 0.1091, 0.7741], ["Hf", 0.8868, 0.7379, 0.1516], ["O", 0.5292, 0.5157, 0.3666], ["O", 0.1518, 0.9793, 0.3221], ["Hf", 0.7842, 0.7179, 0.8753], ["O", 0.2731, 0.9414, 0.0861], ["O", 0.7328, 0.6077, 0.5667], ["O", 0.5263, 0.264, 0.356], ["O", 0.0401, 0.0086, 0.9789], ["O", 0.0463, 0.1609, 0.5502], ["O", 0.2498, 0.3716, 0.9883], ["O", 0.9301, 0.7666, 0.9736], ["Hf", 0.8928, 0.5627, 0.5978], ["Si", 0.2574, 0.71, 0.8071], ["Hf", 0.0254, 0.83, 0.3756], ["O", 0.2404, 0.365, 0.7763], ["O", 0.3637, 0.1571, 0.9516], ["O", 0.6233, 0.4772, 0.7281], ["O", 0.3223, 0.6131, 0.3949], ["O", 0.0103, 0.9625, 0.7037], ["O", 0.5174, 0.6517, 0.5878], ["O", 0.2872, 0.5863, 0.8792], ["O", 0.1028, 0.4264, 0.1493], ["O", 0.631, 0.7018, 0.7692], ["O", 0.7453, 0.3396, 0.8966], ["Hf", 0.7125, 0.3245, 0.7292], ["Hf", 0.7737, 0.3251, 0.3892], ["Hf", 0.3008, 0.9259, 0.416], ["Si", 0.4634, 0.1524, 0.2814], ["O", 0.4985, 0.756, 0.0632], ["O", 0.6982, 0.3778, 0.2339], ["O", 0.008, 0.6672, 0.5133], ["O", 0.3777, 0.7855, 0.8146], ["O", 0.389, 0.4168, 0.5849], ["O", 0.8087, 0.923, 0.863], ["Hf", 0.5092, 0.2921, 0.5441], ["Hf", 0.2198, 0.307, 0.1864], ["O", 0.206, 0.0018, 0.5724], ["O", 0.8869, 0.5711, 0.1813], ["Hf", 0.4844, 0.8102, 0.681], ["O", 0.591, 0.5501, 0.1196], ["Si", 0.6293, 0.6006, 0.6648], ["Si", 0.2792, 0.089, 0.6663], ["O", 0.5444, 0.0851, 0.1853], ["O", 0.8157, 0.1208, 0.9933], ["O", 0.8699, 0.7795, 0.3182], ["O", 0.8323, 0.1726, 0.4276]]}, "structure_after_r2scan": {"lattice_angstrom": [[11.77, 0.441, 0.265], [0.441, 11.161, 0.388], [0.265, 0.388, 11.062]], "sites_fractional": [["Hf", 0.949, 0.171, 0.0226], ["Hf", 0.6985, 0.4112, 0.0487], ["O", 0.1441, 0.5574, 0.3459], ["O", 0.5301, 0.3582, 0.0827], ["Si", 0.0434, 0.0234, 0.5783], ["O", 0.8699, 0.3907, 0.7338], ["O", 0.4081, 0.8309, 0.5138], ["Hf", 0.119, 0.9801, 0.1504], ["O", 0.9063, 0.6175, 0.7745], ["O", 0.5882, 0.9439, 0.7041], ["Hf", 0.9966, 0.1592, 0.3561], ["O", 0.7393, 0.74, 0.0802], ["O", 0.6128, 0.0572, 0.9196], ["Si", 0.6161, 0.7042, 0.14], ["Si", 0.2325, 0.3602, 0.6321], ["Hf", 0.4853, 0.6875, 0.4146], ["O", 0.6793, 0.3421, 0.5438], ["O", 0.0484, 0.8225, 0.2096], ["O", 0.2809, 0.6519, 0.153], ["O", 0.3343, 0.4351, 0.2473], ["Hf", 0.5185, 0.1064, 0.7335], ["O", 0.1605, 0.1656, 0.0852], ["O", 0.1776, 0.7907, 0.4367], ["O", 0.2516, 0.6709, 0.6669], ["O", 0.1219, 0.4526, 0.5966], ["O", 0.1265, 0.2806, 0.3265], ["O", 0.7839, 0.5398, 0.9537], ["O", 0.2511, 0.2172, 0.6086], ["Hf", 0.2243, 0.1955, 0.914], ["O", 0.9225, 0.3141, 0.2646], ["Si", 0.2671, 0.5649, 0.2728], ["Hf", 0.0159, 0.8854, 0.8676], ["O", 0.3768, 0.0082, 0.6875], ["Hf", 0.5268, 0.1916, 0.0161], ["Si", 0.7429, 0.0424, 0.8563], ["O", 0.1592, 0.7857, 0.8531], ["O", 0.5009, 0.1594, 0.5611], ["O", 0.3817, 0.2016, 0.1624], ["O", 0.0433, 0.2697, 0.903], ["Si", 0.2166, 0.4583, 0.8932], ["Hf", 0.1923, 0.6197, 0.5194], ["O", 0.3779, 0.8233, 0.2813], ["O", 0.4028, 0.0553, 0.3596], ["O", 0.9863, 0.9658, 0.4653], ["Hf", 0.3618, 0.7975, 0.1104], ["O", 0.0856, 0.5051, 0.8928], ["O", 0.7164, 0.1329, 0.7344], ["O", 0.861, 0.3339, 0.0293], ["O", 0.9692, 0.0862, 0.1922], ["O", 0.5981, 0.7235, 0.284], ["Hf", 0.0174, 0.4499, 0.2863], ["O", 0.9058, 0.4425, 0.4523], ["Hf", 0.5168, 0.4253, 0.2481], ["Hf", 0.9354, 0.4397, 0.888], ["O", 0.5298, 0.2961, 0.7221], ["O", 0.1857, 0.0825, 0.7939], ["Hf", 0.8961, 0.7406, 0.1612], ["O", 0.5294, 0.5028, 0.4065], ["O", 0.1622, 0.0219, 0.3135], ["Hf", 0.7953, 0.7152, 0.8807], ["O", 0.2654, 0.9358, 0.0617], ["O", 0.7701, 0.6106, 0.5783], ["O", 0.4993, 0.2665, 0.3456], ["O", 0.041, 0.0017, 0.9839], ["O", 0.0295, 0.1624, 0.5393], ["O", 0.2653, 0.355, 0.992], ["O", 0.9394, 0.7604, 0.9745], ["Hf", 0.9204, 0.5312, 0.6042], ["Si", 0.2681, 0.7025, 0.8054], ["Hf", 0.0046, 0.8081, 0.3968], ["O", 0.238, 0.3597, 0.7818], ["O", 0.4006, 0.1588, 0.896], ["O", 0.6351, 0.4933, 0.7369], ["O", 0.3317, 0.6149, 0.3886], ["O", 0.9989, 0.9602, 0.7023], ["O", 0.5526, 0.6784, 0.5871], ["O", 0.2914, 0.5727, 0.8817], ["O", 0.1232, 0.446, 0.145], ["O", 0.661, 0.7171, 0.7714], ["O", 0.6635, 0.2955, 0.9216], ["Hf", 0.6996, 0.3224, 0.7357], ["Hf", 0.7842, 0.3354, 0.3895], ["Hf", 0.2937, 0.9299, 0.4036], ["Si", 0.4686, 0.1484, 0.2711], ["O", 0.5225, 0.7828, 0.0602], ["O", 0.692, 0.3704, 0.2375], ["O", 0.0157, 0.6647, 0.5245], ["O", 0.3831, 0.771, 0.8175], ["O", 0.341, 0.4208, 0.5653], ["O", 0.802, 0.9051, 0.845], ["Hf", 0.5046, 0.3303, 0.5406], ["Hf", 0.2271, 0.3029, 0.1785], ["O", 0.1907, 0.9959, 0.5719], ["O", 0.9171, 0.5737, 0.1981], ["Hf", 0.4798, 0.8329, 0.6787], ["O", 0.5962, 0.562, 0.1276], ["Si", 0.6593, 0.6189, 0.6691], ["Si", 0.2533, 0.0777, 0.6654], ["O", 0.5729, 0.1077, 0.1771], ["O", 0.8317, 0.104, 0.937], ["O", 0.859, 0.7846, 0.3276], ["O", 0.833, 0.1719, 0.4178]]}, "run_times": ["r²SCAN and HSE06 on the channel's crystal in our DFT code (8 atoms): 8 s on 16 vCPUs (Intel Xeon).", "melt, quench and vibrations of the glass with PET-MAD, 6 runs (102 atoms): 1,969 to 2,621 s each on 4 vCPUs (AMD EPYC).", "r²SCAN relaxation of the glass in our DFT code, 6 runs (102 atoms): 174 to 953 s each on 16 vCPUs (AMD EPYC, Intel Xeon).", "levels of the glass in our DFT code, once with HSE06 and twice with dielectric-dependent PBE0, 6 runs (102 atoms): 341 to 704 s each on 16 vCPUs (AMD EPYC, Intel Xeon).", "melt and quench of the insulator on the channel with PET-MAD, 10 runs (279 atoms): 894 to 1,581 s each on 16 vCPUs (AMD EPYC, Intel Xeon).", "r²SCAN relaxation of the stack in our DFT code, 10 runs (375 atoms): 176 to 565 s each on 16 vCPUs (AMD EPYC, Intel Xeon)."]}